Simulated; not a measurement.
{"formula": "Y3Ru4Ga4", "space_group": "Immm", "property": "Mössbauer parameters", "of": {"nucleus": "99Ru"}, "method": {"name": "r²SCAN", "program": "dft", "known_error": "In our tests its isomer shifts missed 11 measured ones by 0.06 mm/s on average, of a range of 1.9."}, "notes": ["The parameters are for atoms at rest. Velocities are for the γ ray of 89.4 keV. The coupling is eQVzz, for the excited level's tabulated quadrupole moment Q of +231 mb (Stone, IAEA, INDC(NDS)-0833, 2021). A site's number counts its element's sites in the structure's order.", "The hyperfine field rests on the calculated magnetic order, leaves out its orbital and dipolar parts, which can be as large, and isn't given as a value. In our tests on two oxides, with parallel spins, it was 0.9 and 2.9 times the measured one.", "The isomer shift is against Ru metal, from the density at the nucleus by a straight line that is fitted to the measured shifts of 11 sites. Four of those are complex ions, which we calculated in salts of our own choice. We haven't compared this nucleus's calculated couplings with measured ones.", "The gradients are those of the magnetic state, whose order, uneven filling of the orbitals or slight distortion can give a site a gradient or an asymmetry that the structure's symmetry forbids.", "The remaining notes are on the crystal's structure and ground state.", "r²SCAN can give a metal moments that are too large, or that the real one lacks, and can choose the wrong order."], "caution": "The crystal's structure or ground state is in some doubt; see the notes after the results.", "structure": {"cell": {"a": 3.548, "b": 4.306, "c": 26.622}, "sites": [["Y", "2a", 0, 0, 0], ["Y", "4j", 0.5, 0, 0.3551], ["Ru", "4i", 0, 0, 0.2555], ["Ru", "4j", 0.5, 0, 0.095], ["Ga", "4i", 0, 0, 0.45], ["Ga", "4j", 0.5, 0, 0.1896]], "relaxed_in": "r²SCAN", "starting_structure": "a calculated one from the Alexandria database"}, "values": {"sites": {"Ru1": {"isomer_shift_mm_per_s": -0.29, "quadrupole_coupling_mm_per_s": -0.48, "Vzz_1e21_V_per_m2": -6.14, "asymmetry": 0.39, "Vzz_axis": "along b", "contact_hyperfine_field_T": null}, "Ru2": {"isomer_shift_mm_per_s": -0.22, "quadrupole_coupling_mm_per_s": 0.79, "Vzz_1e21_V_per_m2": 10.1, "asymmetry": 0.74, "Vzz_axis": "along a", "contact_hyperfine_field_T": null}}, "mean_isomer_shift_mm_per_s": -0.26}, "ground_state": {"method": "r²SCAN", "program": "dft", "energy_above_hull_meV_per_atom": 85, "magnetic_order": "ferromagnetic", "kind_of_order_is_decided_in_this_method": false}, "notes_on_the_results": {"notes": ["At Ru1 the calculation gives a contact hyperfine field of −17.0 T, counted as positive along the crystal's net spin moment.", "At Ru2 the calculation gives a contact hyperfine field of +0.1 T, counted as positive along the crystal's net spin moment.", "By Löwdin's projections, Ru1's d orbitals hold 7.32 electrons, and dxy + dx²−y² − (dxz + dyz)/2 − dz² is +0.13, with z along the axis of Vzz; Ru2's d orbitals hold 7.52 electrons, and dxy + dx²−y² − (dxz + dyz)/2 − dz² is +0.05, with z along the axis of Vzz. These counts move charge from anions to cations, so they compare only between sites with like neighbours, and to about 0.03 electron. A positive imbalance makes Vzz more positive, but uneven p orbitals, which aren't counted, often outweigh it.", "The remaining notes are on the crystal's structure and ground state.", "The crystal's relaxation began in space group C2/m with 11 atoms in the primitive cell, and ended within 0.03 Å of the higher symmetry of space group Immm.", "The magnetic order is undecided, since the lowest states are too close to rank with confidence.", "The ground state leaves out spin–orbit coupling, which is strong on Ru, and can change or remove the moments, and with them the order and any gap."]}, "run_times": {"this_property": ["r²SCAN single point with electric field gradients, 2 runs (11 atoms, spin-polarised): 23 s (448 k-points) and 47 s (960 k-points) on 16 vCPUs (AMD EPYC).", "r²SCAN single point (11 atoms, 448 k-points, spin-polarised): 90 s on 16 vCPUs (Intel Xeon).", "Together these used 43 vCPU-minutes."]}}